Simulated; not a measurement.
{"formula": "Cs3GaGe2O7", "space_group": "C2/c", "property": "refractive index and optical absorption", "method": {"name": "r²SCAN by independent particles, moved to HSE06's gap, without excitons, local fields, phonons or spin–orbit coupling", "program": "dft", "known_error": "In our tests on 54 crystals with direct gaps over 1.2 eV, it missed the refractive index measured below the gap by 3% on average, while Abbe numbers were about a quarter too high, and absorption near the edge was often only half the measured."}, "notes": ["The remaining notes are on the crystal's structure and ground state.", "The gap in r²SCAN is typically 20 to 30% too narrow, by our tests."], "values": {"refractive_index_at_long_wavelengths": 1.67, "electronic_permittivity": 2.79, "refractive_index_at_589_nm": 1.69, "refractive_index_at_589_nm_by_polarisation": {"at 4° from c": 1.68, "along b": 1.69, "nearly perpendicular to the bc plane": 1.7}, "birefringence_at_long_wavelengths": 0.019, "birefringence_at_589_nm": 0.02, "abbe_number": 48, "onset_of_direct_absorption_at_1_per_μm_eV": 5.3, "onset_above_band_gap_eV": 0.32, "onset_of_direct_absorption_at_10_per_μm_eV": 6.28, "direct_absorption_at_589_nm_per_μm": 0, "efficiency_of_an_ideal_solar_cell_0.5_μm_thick_by_direct_absorption_percent": 0.0}, "structure": {"cell": {"a": 9.712, "b": 17.292, "c": 7.687, "beta": 126.59}, "sites": [["Cs", "4e", 0, 0.0119, 0.25], ["Cs", "8f", 0.212, 0.1954, 0.7309], ["Ga", "4e", 0, 0.4411, 0.25], ["Ge", "8f", 0.1646, 0.4005, 0.7409], ["O", "4e", 0, 0.6416, 0.25], ["O", "8f", 0.1086, 0.3745, 0.4833], ["O", "8f", 0.1402, 0.1364, 0.0553], ["O", "8f", 0.1646, 0.4974, 0.2596]], "relaxed_in": "r²SCAN", "starting_structure": "a guess, made by putting other elements into another crystal's structure, and relaxing or resizing it with learned potentials"}, "ground_state": {"method": "r²SCAN", "program": "dft", "energy_above_hull_meV_per_atom": 0, "magnetic_order": "none"}, "notes_on_the_results": {"notes": ["Every transition is moved up by 1.04 eV, which makes the least direct gap 4.99 eV, as in HSE06. That is also its band gap.", "The transition across r²SCAN's least direct gap, at Γ, is forbidden or nearly so: its Kane energy 2|p|²/m is under 0.01 eV. The first transition at that point whose mean Kane energy is 1 eV or more lies 0.70 eV higher.", "Direct absorption that is under 1 per μm, but can still matter in a thick piece, begins at the least direct gap of 4.99 eV.", "Some polarisation reaches 1 per μm at 5.15 eV, and at 5.66 eV all of them do, a spread of 0.51 eV. The first polarisation lies along c and the last at 25° from a, 76° apart.", "Up to 12 eV, the mean ε₂, smoothed by 0.1 eV, has a peak of 2.6 at 8.3 eV.", "The onsets share the error of HSE06's gap. In our tests on crystals other than halides to which it gave 4 to 6 eV, HSE06 missed 14 measured band gaps by 0.4 eV on average, nearly always too narrow, and 28 edges of absorption by as much, either way."]}, "run_times": {"this_property": ["HSE06 single point with band energies (26 atoms, 12 k-points, bands at 3 k-points): 50 s on 16 vCPUs (Intel Xeon).", "r²SCAN single point with independent-particle optics (26 atoms, 36 k-points, 18-point k-mesh for the optics, 210 bands, k·p interpolation between the k-points): 2.4 min on 4 vCPUs (Intel Xeon).", "r²SCAN single point with independent-particle optics (26 atoms, 36 k-points, 1 k-point for the optics, 53 empty bands): 15 s on 16 vCPUs (Intel Xeon).", "Together these used 27 vCPU-minutes."]}}